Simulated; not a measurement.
{"series": "Exchange of NMe2 in Nb(NMe2)5 with a co-reactant, in the gas", "what_changes": "the co-reactant", "about": "These values are gathered from the members' own records, and the series may have further members that aren't given here. A pair of members is compared in the methods that have both. The methods disagree on it if two put it in opposite orders, each by more than any stated margin, and it's otherwise too close to tell if one is within that margin. Signs are counted likewise. A percentage is null where the mean size is within the margin. Agreement between methods doesn't show that they're right.", "quantities": [{"quantity": "the reaction's enthalpy at 298 K, in kJ/mol", "methods_and_checks": ["Single points, in Gaussian bases, on PBE0-D3(BJ) structures, with shared vibrational and spin–orbit terms. CCSD(T) is in a triple-zeta basis, with MP2's correction to quadruple zeta. A member may never have been made. The check that follows covers only the members that are marked as within it. On 30 measured exchange enthalpies (nearly all the mean, per ligand, of replacing all of a centre's halides, methyls or hydrides with HF or water), ωB97M-V is off by a mean of 5 kJ/mol (11%), and passes the marks that were set beforehand."], "members": [{"member": "H2, which leaves H on the centre and gives H–NMe2", "ωB97M-V": 48.2, "PBE0-D3(BJ)": 43.9, "r²SCAN-D4": 62.1, "ωB97M(2)": 57.8, "CCSD(T)": 61.6}, {"member": "SiH4, which leaves H on the centre and gives SiH3–NMe2", "ωB97M-V": 14.5, "PBE0-D3(BJ)": 14.3, "r²SCAN-D4": 27.2, "ωB97M(2)": 24.3, "CCSD(T)": 26.7}, {"member": "HF, which leaves F on the centre and gives H–NMe2", "ωB97M-V": -111.1, "PBE0-D3(BJ)": -104.4, "r²SCAN-D4": -112.2, "ωB97M(2)": -105.6, "CCSD(T)": -96.7}, {"member": "NH3, which leaves NH2 on the centre and gives H–NMe2", "ωB97M-V": -1.9, "PBE0-D3(BJ)": -1.7, "r²SCAN-D4": -0.5, "ωB97M(2)": 1.2, "CCSD(T)": 2.7}, {"member": "H2O, which leaves OH on the centre and gives H–NMe2", "ωB97M-V": -45.6, "PBE0-D3(BJ)": -43.4, "r²SCAN-D4": -48.6, "ωB97M(2)": -42.4, "CCSD(T)": -37.3}], "agreement": {"margin": 4.0, "all methods": {"on_each_member's_sign": {"agree": 4, "disagree": 0, "too_close_to_tell": 1}, "on_each_pair's_order": {"agree": 10, "disagree": 0}}, "PBE0-D3(BJ) against ωB97M-V": {"on_each_member's_sign": {"agree": 4, "disagree": 0, "too_close_to_tell": 1}, "on_each_pair's_order": {"agree": 10, "disagree": 0}, "mean_difference": 0.92, "mean_absolute_difference_as_percent_of_the_mean_size": 6.1, "mean_absolute_difference_in_changes_between_members_as_percent_of_their_mean_size": 6.4}, "r²SCAN-D4 against ωB97M-V": {"on_each_member's_sign": {"agree": 4, "disagree": 0, "too_close_to_tell": 1}, "on_each_pair's_order": {"agree": 10, "disagree": 0}, "mean_difference": 4.78, "mean_absolute_difference_as_percent_of_the_mean_size": 14.5, "mean_absolute_difference_in_changes_between_members_as_percent_of_their_mean_size": 12.6}, "ωB97M(2) against ωB97M-V": {"on_each_member's_sign": {"agree": 4, "disagree": 0, "too_close_to_tell": 1}, "on_each_pair's_order": {"agree": 10, "disagree": 0}, "mean_difference": 6.24, "mean_absolute_difference_as_percent_of_the_mean_size": 14.1, "mean_absolute_difference_in_changes_between_members_as_percent_of_their_mean_size": 5.2}, "CCSD(T) against ωB97M-V": {"on_each_member's_sign": {"agree": 4, "disagree": 0, "too_close_to_tell": 1}, "on_each_pair's_order": {"agree": 10, "disagree": 0}, "mean_difference": 10.6, "mean_absolute_difference_as_percent_of_the_mean_size": 23.9, "mean_absolute_difference_in_changes_between_members_as_percent_of_their_mean_size": 6.5}}}, {"quantity": "the saddle point's enthalpy over the separate reactants at 298 K, in kJ/mol", "methods_and_checks": ["Single points, in Gaussian bases, on PBE0-D3(BJ) structures, with shared vibrational and spin–orbit terms. CCSD(T) is in a triple-zeta basis, with MP2's correction to quadruple zeta. A member may never have been made. The check that follows covers only the members that are marked as within it. A check on 9 measured activation energies (of β-hydride elimination from alkyls of B, Al and Ga, and of the decay of SiH4, Si2H6 and GeH4) missed its marks, as only 5 gave a saddle in PBE0. With ωB97M-V added for such saddles, 9 of the same cases give one, and ωB97M-V is off by a mean of 10 kJ/mol (6.3%), and most on Si2H6, whose saddle lies under its products. Its changes between like molecules are 83% off, and too few are clear for a verdict. Any complex of the two reactants isn't calculated here. Where a Lewis acid meets a base such as NH3 or H2O, the barrier from their complex can be higher by 100 kJ/mol or more."], "members": [{"member": "H2, which leaves H on the centre and gives H–NMe2", "ωB97M-V": 98.2, "PBE0-D3(BJ)": 83.2, "r²SCAN-D4": 86.5, "ωB97M(2)": 92.4}, {"member": "HF, which leaves F on the centre and gives H–NMe2", "note": "The saddle lies below the separate reactants, which first bind to each other.", "ωB97M-V": -43.8, "PBE0-D3(BJ)": -47.7, "r²SCAN-D4": -55.4, "ωB97M(2)": -43.1}, {"member": "NH3, which leaves NH2 on the centre and gives H–NMe2", "ωB97M-V": 27.9, "PBE0-D3(BJ)": 24.0, "r²SCAN-D4": 22.6, "ωB97M(2)": 21.9}, {"member": "H2O, which leaves OH on the centre and gives H–NMe2", "note": "The saddle lies below the separate reactants, which first bind to each other.", "ωB97M-V": -7.9, "PBE0-D3(BJ)": -8.5, "r²SCAN-D4": -15.5, "ωB97M(2)": -13.4}], "agreement": {"margin": 4.0, "all methods": {"on_each_member's_sign": {"agree": 4, "disagree": 0}, "on_each_pair's_order": {"agree": 6, "disagree": 0}}, "PBE0-D3(BJ) against ωB97M-V": {"on_each_member's_sign": {"agree": 4, "disagree": 0}, "on_each_pair's_order": {"agree": 6, "disagree": 0}, "mean_difference": -5.85, "mean_absolute_difference_as_percent_of_the_mean_size": 13.2, "mean_absolute_difference_in_changes_between_members_as_percent_of_their_mean_size": 9.4}, "r²SCAN-D4 against ωB97M-V": {"on_each_member's_sign": {"agree": 4, "disagree": 0}, "on_each_pair's_order": {"agree": 6, "disagree": 0}, "mean_difference": -9.05, "mean_absolute_difference_as_percent_of_the_mean_size": 20.4, "mean_absolute_difference_in_changes_between_members_as_percent_of_their_mean_size": 5.0}, "ωB97M(2) against ωB97M-V": {"on_each_member's_sign": {"agree": 4, "disagree": 0}, "on_each_pair's_order": {"agree": 6, "disagree": 0}, "mean_difference": -4.15, "mean_absolute_difference_as_percent_of_the_mean_size": 10.1, "mean_absolute_difference_in_changes_between_members_as_percent_of_their_mean_size": 4.4}}}]}